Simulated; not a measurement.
{"formula": "La3RhGa3Si2", "space_group": "P-62m", "property": "relaxed structure and formation energy", "method": {"name": "r²SCAN", "program": "dft", "known_error": "On alloys and other crystals with few anions or none in our tests, it missed measured formation enthalpies by 0.05 eV per atom and volumes by 1.5% on average. Its competing phases and elements may have used any of our builds. Put on one zero, their energies agreed within 0.13 meV per atom in nine of ten, but about one magnetic run in fifty ended in another state."}, "notes": ["A learned potential took the relaxation's first steps, and DFT finished it. No distortion of lower symmetry was looked for, except any that an order of spins or orbitals brings, so the crystal may be unstable against one.", "The hull is built from a list of measured and predicted phases of these elements, in the same method. Most of those were relaxed by a learned potential and then loosely by DFT, which in a few left the potential's cell as it was.", "In our tests the cohesive energies of 22 transition metals missed by 0.4 eV per atom on average, and a compound carries its elements' errors in proportion.", "The states at the Fermi level are averaged over about 0.1 eV.", "The formation energy is relative to double hcp La, fcc Rh, α-Ga and diamond Si.", "Our list of phases has no other structure of this formula, so none was compared."], "structure": {"cell": {"a": 7.213, "c": 4.385}, "sites": [["La", "3f", 0.4078, 0, 0], ["Rh", "1a", 0, 0, 0], ["Ga", "3g", 0.7746, 0, 0.5], ["Si", "2d", "1/3", "2/3", 0.5]], "relaxed_in": "r²SCAN", "before_relaxation": {"source": "a calculated one from the Alexandria database", "space_group": "P-62m", "cell": {"a": 7.228, "c": 4.382}, "sites": [["La", "3f", 0.4081, 0, 0], ["Rh", "1a", 0, 0, 0], ["Ga", "3g", 0.7707, 0, 0.5], ["Si", "2d", "1/3", "2/3", 0.5]]}}, "values": {"formation_energy_eV_per_atom": -0.757, "energy_above_hull_meV_per_atom": 158, "cohesive_energy_eV_per_atom": 4.66, "band_gap_eV": 0.0, "states_at_fermi_level_per_eV_per_atom": 0.34, "unenhanced_sommerfeld_coefficient_mJ_per_K2_per_mol_of_atoms": 0.8, "density_g_per_cm3": 6.6, "volume_Å3_per_atom": 21.95, "magnetic_order": "none", "dimensions_of_bonding": 3, "is_polar": false, "nearest_neighbours_Å": {"Rh–Ga": 2.73, "Ga–Si": 2.87, "La–Rh": 2.94}, "neighbours": {"La": "1 Rh at 2.94 Å, 4 Si at 3.10 Å, 6 Ga (4 at 3.36 and 2 at 3.44 Å) and 4 La at 3.79 Å", "Rh": "6 Ga at 2.73 Å and 3 La at 2.94 Å", "Ga": "2 Rh at 2.73 Å, 2 Ga at 2.82 Å, 2 Si at 2.87 Å and 6 La (4 at 3.36 and 2 at 3.44 Å)", "Si": "3 Ga at 2.87 Å and 6 La at 3.10 Å"}, "lowest_mixture_of_other_formulas": [{"formula": "LaGa2", "space_group": "P6/mmm", "share_of_atoms": 0.5, "formation_energy_eV_per_atom": -0.819, "structure_is_from": "the Materials Project"}, {"formula": "La2RhSi3", "space_group": "P6/mmm", "share_of_atoms": 0.333, "formation_energy_eV_per_atom": -0.989, "structure_is_from": "the Materials Project"}, {"formula": "LaRhSi", "space_group": "P2_13", "share_of_atoms": 0.167, "formation_energy_eV_per_atom": -1.054, "structure_is_from": "the Materials Project"}], "energy_above_that_mixture_meV_per_atom": 158}, "notes_on_the_results": {"notes": ["No lower state came from starting with parallel or opposed spins."]}, "run_times": {"relaxation_and_ground_state": ["The learned potential PET-MAD, first guess at the structure, which DFT may not use (9 atoms): 16 s on 4 vCPUs (AMD EPYC).", "r²SCAN single point, 8 runs: from 12 s (9 atoms, 200 k-points, light settings) to 38 s (18 atoms, 100 k-points, spin-polarised, light settings) on 4 vCPUs (Intel Xeon), summing to 3.2 min.", "r²SCAN single point, 2 runs (18 atoms, 144 k-points, spin-polarised, light settings): 16 to 37 s each on 16 vCPUs (Intel Xeon).", "r²SCAN relaxation (9 atoms, 243 k-points, 5 steps): 28 s on 4 vCPUs (Intel Xeon).", "r²SCAN single point with band energies (9 atoms, 324 k-points, bands at 116 k-points): 9 s on 16 vCPUs (AMD EPYC).", "Together these used 32 vCPU-minutes."]}}